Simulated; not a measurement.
{"material": "amorphous SiO₂/largely crystalline HfO₂ with an oxide layer of 75% Li and 25% Y", "family": "dipole layers between amorphous silica and largely crystalline hafnia", "design": {"dopant": "Y", "codopant": "Li", "share": 75}, "added_cations_1e14_per_cm2": {"Li": 5.44, "Y": 1.81}, "method": "Learned potentials made this structure. NEP89 quenched the two films, and PET-MAD relaxed them, and then, with every mass set to 25 u, melted the middle of the stack at 5000 K, held it at 3200 K for 4.5 ps, cooled it to 1400 K in 9 ps and then to 100 K, and relaxed it. r²SCAN at 500 eV (PAW, Γ point, dipole correction) then relaxed it for up to 12 steps, towards 0.12 eV/Å. Atoms tagged 0 stayed where the potentials put them, and those tagged 2 moved as one body. The undoped stacks' and crystalline oxides' values were calculated beforehand in the DFT code, with the same PAW files. A threshold shift is the vacuum step of a blank, which is the same stack with a layer of HfO₂, less this stack's.", "check_against_measurements": "This method missed its check: for six elements, differences between mean shifts were 0.32 V off, where 0.25 was allowed and predicting no change gives 0.44. That supports a large change's direction, and not its size. The other quantities are unchecked. No measured shift was compared for Li. Measured with Y alone, in other stacks: −0.14 V for 0.1 nm of its oxide, and −0.22 V for 0.7 nm (Zheng et al., IEEE Transactions on Electron Devices, 2022).", "limits": "There is no silicon channel, gate metal or fixed charge, and the layer was put at the interface by hand. The potentials have no explicit long-range electrostatics. PET-MAD's energies favour large dipoles more than r²SCAN's do, so it probably exaggerates differences between layers. The slab's free faces can set its gap. The melt's height is fixed by an assumed volume for each oxide, which the added thickness mostly repeats.", "note": "This is one small glass. Its step scatters from glass to glass by 0.6 to 1.2 V, depending on the layer, so only the mean of many is a prediction. A state's shares are as the DFT code divides it among the atoms, and another division would give other shares.", "zero_of_the_shifts": "The blank only adds HfO₂ to HfO₂, which should shift nothing, yet its vacuum step lies 0.26 ± 0.05 V from that of the stack with no layer, for an unknown cause. So the zero of these shifts is unsure by about that much, and those from the blank were mostly more negative than the measured ones.", "threshold_shift_of_all_cells_V": {"mean": -0.751, "standard_error": 0.082, "cells": 127, "mean_from_the_stack_with_no_layer": -0.49}, "r2SCAN": {"vacuum_step_hafnia_less_silica_eV": -0.243, "slab_gap_eV": 4.163, "highest_filled_state_shares": {"O": 0.96, "Si": 0.0, "Hf": 0.03, "Li": 0.01, "Y": 0.0}, "lowest_empty_state_shares": {"O": 0.62, "Si": 0.14, "Hf": 0.11, "Li": 0.05, "Y": 0.08}, "threshold_shift_V": -1.341, "largest_force_left_eV_per_angstrom": 0.046, "dopants": {"Li": {"effective_coordination_number": 3.15, "oxygen_bond_angstrom": 1.984, "share_of_its_oxygens_on_Si": 0.44, "share_of_its_oxygens_on_Hf": 0.62}, "Y": {"effective_coordination_number": 4.46, "oxygen_bond_angstrom": 2.213, "share_of_its_oxygens_on_Si": 0.38, "share_of_its_oxygens_on_Hf": 0.62}}, "Si_O_Si_bridges": 44, "oxygens_on_one_Si": 8, "O_O_bonds": 0}, "structure_from_the_learned_potentials": {"cell_angstrom": [10.5, 10.5, 28.0], "elements": "O O Si O O O O Si O O O Si O O O Si O Si Si O O O O O O O Si O Si Si O O O Si O O Si O Si O Si O O O O Si O O Si O Si O O O O Si O O Si O O Si Si O O Si Si O Si Si O O O Hf O Hf O Hf Hf Hf Hf Hf O O O O O Hf O O O O O O O Hf O Hf O Hf O Hf O O Hf O Hf O Hf O O O Hf O O O O Hf O O O O O Hf O Hf Hf O O O Hf O Hf O O O O Hf O Hf O O O O Li Li O O Li O Y Li O Li Li O O Y", "tags": "01110110011110011111010011011001010100000110011000001100011110110000110111122212122222121112121122212221112212111122212212121121121111112222212111111111111111", "positions_angstrom": [[8.967, 6.445, 8.292], [1.112, 9.199, 11.729], [2.443, 5.121, 12.092], [4.828, 6.89, 9.842], [9.405, 0.626, 8.178], [6.843, 4.597, 11.483], [9.228, 4.884, 10.417], [9.169, 3.607, 6.423], [5.308, 5.463, 5.464], [7.745, 9.775, 12.202], [8.631, 6.185, 12.725], [8.094, 5.662, 11.304], [1.513, 6.5, 12.321], [7.286, 8.563, 8.056], [1.901, 3.538, 7.705], [1.846, 10.272, 10.769], [8.611, 0.926, 10.552], [2.109, 4.432, 9.103], [9.632, 0.089, 9.634], [2.699, 9.432, 9.682], [4.008, 9.13, 7.544], [3.742, 4.594, 9.119], [6.119, 5.39, 7.897], [0.86, 5.498, 8.965], [3.414, 8.214, 12.009], [7.161, 6.952, 15.398], [3.455, 10.267, 8.54], [7.145, 2.045, 12.432], [1.897, 8.073, 12.64], [6.698, 5.622, 6.345], [3.082, 10.198, 5.383], [0.597, 0.542, 10.117], [2.336, 0.606, 7.716], [8.215, 0.882, 12.112], [7.866, 4.524, 5.998], [2.93, 0.93, 11.203], [9.377, 0.523, 6.551], [7.292, 7.122, 5.989], [1.704, 3.716, 6.102], [3.676, 7.601, 5.249], [1.979, 0.696, 6.121], [5.353, 10.374, 11.395], [5.861, 7.834, 12.126], [3.804, 6.419, 7.429], [4.608, 0.813, 9.063], [6.087, 3.281, 12.162], [5.028, 2.546, 11.113], [8.884, 2.026, 6.099], [8.414, 7.812, 8.966], [9.402, 3.874, 8.008], [4.685, 5.792, 8.62], [0.396, 0.261, 5.974], [1.962, 4.232, 10.749], [2.302, 4.099, 13.279], [2.661, 4.949, 5.539], [9.754, 5.168, 8.913], [0.123, 4.007, 5.741], [0.481, 1.175, 15.136], [6.143, 9.429, 12.446], [3.992, 5.733, 11.99], [7.86, 7.096, 10.41], [7.172, 8.71, 6.422], [9.646, 1.894, 14.561], [5.266, 3.704, 13.468], [8.358, 9.813, 6.053], [4.127, 9.036, 5.928], [3.829, 6.07, 5.846], [2.122, 2.226, 5.545], [4.524, 7.169, 11.425], [4.509, 1.073, 10.71], [5.762, 9.239, 5.756], [9.421, 8.952, 9.577], [9.938, 3.457, 14.234], [7.389, 2.926, 16.723], [5.602, 1.84, 16.381], [3.852, 9.301, 21.216], [0.351, 5.42, 22.696], [2.099, 1.465, 22.32], [3.675, 8.463, 17.329], [7.348, 4.057, 21.226], [5.744, 5.49, 18.632], [2.101, 6.717, 22.324], [9.09, 5.468, 20.745], [7.352, 7.865, 22.751], [9.088, 0.217, 20.733], [0.35, 7.863, 22.747], [2.322, 6.957, 17.52], [0.35, 4.054, 21.222], [7.255, 9.477, 19.1], [6.003, 9.857, 13.958], [7.503, 1.489, 18.304], [5.603, 8.187, 20.936], [9.093, 3.967, 17.13], [2.099, 5.466, 20.741], [0.257, 4.152, 19.13], [0.344, 8.037, 17.559], [7.348, 2.612, 22.749], [7.35, 9.303, 21.216], [9.097, 2.941, 20.933], [9.168, 5.474, 18.5], [9.099, 8.187, 20.932], [0.349, 9.302, 21.218], [7.345, 0.17, 22.691], [3.409, 0.838, 14.009], [7.19, 8.107, 17.012], [0.183, 9.355, 19.114], [9.096, 1.466, 22.319], [5.598, 2.94, 20.935], [1.99, 10.38, 15.159], [5.602, 5.469, 20.743], [4.061, 9.471, 18.994], [3.88, 4.619, 19.059], [4.89, 0.305, 15.259], [5.791, 9.659, 16.92], [3.852, 0.167, 22.689], [2.102, 2.938, 20.93], [0.35, 2.61, 22.742], [9.083, 0.062, 18.56], [5.597, 0.218, 20.731], [3.851, 7.862, 22.747], [7.492, 6.716, 18.425], [2.1, 8.188, 20.932], [7.338, 4.246, 19.046], [5.602, 6.716, 22.329], [9.02, 9.104, 17.061], [3.89, 2.79, 17.334], [5.598, 1.463, 22.319], [4.372, 1.84, 18.907], [9.461, 1.114, 13.095], [0.342, 0.17, 22.689], [5.719, 0.37, 18.64], [1.713, 9.4, 16.953], [1.94, 5.28, 18.614], [0.293, 6.647, 18.991], [9.749, 6.517, 16.681], [10.388, 1.424, 18.217], [7.347, 5.42, 22.707], [9.099, 6.718, 22.328], [3.847, 2.61, 22.749], [3.85, 4.054, 21.223], [2.097, 0.215, 20.736], [3.773, 9.129, 15.469], [3.85, 5.42, 22.698], [3.139, 1.105, 16.517], [3.521, 2.689, 13.389], [9.372, 2.768, 18.956], [7.332, 4.222, 15.109], [5.162, 7.026, 17.369], [1.533, 0.362, 18.726], [1.56, 8.602, 14.108], [5.645, 5.373, 15.0], [8.686, 8.059, 12.03], [8.375, 1.669, 15.529], [0.704, 3.304, 12.922], [0.512, 2.842, 17.153], [5.468, 4.286, 16.963], [2.176, 3.865, 17.194], [9.055, 5.419, 14.871]]}, "structure_after_r2SCAN": {"cell_angstrom": [10.5, 10.5, 28.0], "elements": "O O Si O O O O Si O O O Si O O O Si O Si Si O O O O O O O Si O Si Si O O O Si O O Si O Si O Si O O O O Si O O Si O Si O O O O Si O O Si O O Si Si O O Si Si O Si Si O O O Hf O Hf O Hf Hf Hf Hf Hf O O O O O Hf O O O O O O O Hf O Hf O Hf O Hf O O Hf O Hf O Hf O O O Hf O O O O Hf O O O O O Hf O Hf Hf O O O Hf O Hf O O O O Hf O Hf O O O O Li Li O O Li O Y Li O Li Li O O Y", "tags": "01110110011110011111010011011001010100000110011000001100011110110000110111122212122222121112121122212221112212111122212212121121121111112222212111111111111111", "positions_angstrom": [[8.967, 6.445, 8.292], [1.142, 9.047, 11.703], [2.454, 4.919, 12.047], [4.821, 6.866, 9.838], [9.405, 0.626, 8.178], [6.839, 4.507, 11.448], [9.217, 4.85, 10.398], [9.169, 3.607, 6.423], [5.308, 5.463, 5.464], [7.716, 9.659, 12.165], [8.602, 6.057, 12.731], [8.074, 5.604, 11.283], [1.51, 6.289, 12.241], [7.286, 8.563, 8.056], [1.901, 3.538, 7.705], [1.865, 10.177, 10.803], [8.624, 0.844, 10.551], [2.102, 4.411, 9.095], [9.662, 0.052, 9.622], [2.73, 9.4, 9.678], [4.008, 9.13, 7.544], [3.731, 4.597, 9.1], [6.119, 5.39, 7.897], [0.86, 5.498, 8.965], [3.399, 8.036, 12.053], [7.131, 6.504, 15.446], [3.455, 10.267, 8.54], [7.212, 1.965, 12.424], [1.858, 7.86, 12.602], [6.698, 5.622, 6.345], [3.082, 10.198, 5.383], [0.626, 0.463, 10.144], [2.336, 0.606, 7.716], [8.228, 0.751, 12.106], [7.866, 4.524, 5.998], [2.952, 0.833, 11.266], [9.377, 0.523, 6.551], [7.292, 7.122, 5.989], [1.704, 3.716, 6.102], [3.676, 7.601, 5.249], [1.979, 0.696, 6.121], [5.347, 10.259, 11.348], [5.857, 7.702, 12.078], [3.804, 6.419, 7.429], [4.608, 0.813, 9.063], [6.129, 3.186, 12.167], [5.051, 2.447, 11.148], [8.884, 2.026, 6.099], [8.414, 7.812, 8.966], [9.402, 3.874, 8.008], [4.685, 5.792, 8.62], [0.396, 0.261, 5.974], [1.952, 4.073, 10.694], [2.356, 3.875, 13.229], [2.661, 4.949, 5.539], [9.754, 5.168, 8.913], [0.123, 4.007, 5.741], [0.409, 0.79, 15.254], [6.123, 9.29, 12.384], [3.987, 5.55, 11.906], [7.873, 7.069, 10.414], [7.172, 8.71, 6.422], [9.603, 1.52, 14.611], [5.332, 3.57, 13.499], [8.358, 9.813, 6.053], [4.127, 9.036, 5.928], [3.829, 6.07, 5.846], [2.122, 2.226, 5.545], [4.511, 7.019, 11.438], [4.516, 0.993, 10.717], [5.762, 9.239, 5.756], [9.461, 8.921, 9.526], [9.904, 3.097, 14.342], [7.33, 2.3, 16.819], [5.512, 1.25, 16.407], [3.808, 8.5, 21.294], [0.306, 4.619, 22.774], [2.055, 0.664, 22.397], [3.593, 7.796, 17.337], [7.303, 3.256, 21.304], [5.699, 4.792, 18.736], [2.056, 5.916, 22.402], [9.046, 4.667, 20.822], [7.308, 7.064, 22.829], [9.044, -0.584, 20.811], [0.306, 7.062, 22.824], [2.278, 6.257, 17.609], [0.306, 3.253, 21.299], [7.195, 8.68, 19.149], [5.942, 9.645, 13.906], [7.449, 0.703, 18.315], [5.559, 7.386, 21.013], [9.105, 3.09, 17.362], [2.055, 4.666, 20.818], [0.26, 3.39, 19.228], [0.306, 7.286, 17.647], [7.303, 1.811, 22.826], [7.305, 8.502, 21.294], [9.052, 2.14, 21.01], [9.123, 4.694, 18.576], [9.055, 7.386, 21.01], [0.305, 8.501, 21.295], [7.3, -0.631, 22.768], [3.273, 0.404, 14.181], [7.123, 7.49, 17.175], [0.137, 8.57, 19.196], [9.051, 0.666, 22.396], [5.554, 2.14, 21.012], [1.866, 9.907, 15.31], [5.557, 4.668, 20.82], [4.005, 8.702, 19.053], [3.829, 3.845, 19.131], [4.773, -0.291, 15.344], [5.694, 9.006, 16.981], [3.807, -0.634, 22.767], [2.057, 2.137, 21.007], [0.306, 1.81, 22.819], [9.053, -0.678, 18.653], [5.553, -0.583, 20.808], [3.806, 7.061, 22.824], [7.442, 5.952, 18.447], [2.056, 7.387, 21.01], [7.245, 3.506, 19.111], [5.557, 5.915, 22.407], [8.982, 8.386, 17.144], [3.861, 2.126, 17.468], [5.554, 0.662, 22.397], [4.366, 1.119, 19.004], [9.494, 0.852, 13.086], [0.298, -0.631, 22.767], [5.663, -0.365, 18.747], [1.621, 8.688, 16.981], [1.891, 4.541, 18.691], [0.238, 5.876, 19.062], [9.702, 5.765, 16.755], [10.396, 0.626, 18.29], [7.302, 4.62, 22.784], [9.054, 5.917, 22.406], [3.802, 1.809, 22.826], [3.806, 3.253, 21.301], [2.053, -0.586, 20.814], [3.683, 8.516, 15.478], [3.806, 4.619, 22.776], [3.072, 0.39, 16.726], [3.547, 2.386, 13.455], [9.435, 2.007, 19.002], [7.348, 3.814, 15.397], [5.103, 6.325, 17.374], [1.528, -0.4, 18.825], [1.419, 8.286, 14.072], [5.607, 4.939, 15.27], [8.664, 7.939, 12.167], [8.273, 1.192, 15.457], [0.787, 2.996, 13.152], [0.47, 2.082, 17.167], [5.41, 3.62, 17.087], [2.132, 3.166, 17.244], [8.952, 5.068, 14.828]]}, "run_times": ["melt and quench of 2 cells with the learned potential PET-MAD, 64 runs (158 atoms): 1,985 to 5,179 s each on 4 vCPUs (AMD EPYC, Intel Xeon).", "r²SCAN relaxation, 127 runs (158 atoms): 90 to 595 s each on 16 vCPUs (AMD EPYC, Intel Xeon).", "HSE06 single point, 4 runs (158 atoms): 403 to 1,016 s each on 16 vCPUs (AMD EPYC, Intel Xeon)."]}